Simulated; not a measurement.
{"formula": "MgRh2PdB", "space_group": "P4/mmm", "property": "Bader charges", "method": {"name": "r²SCAN, with Bader's analysis of the density", "program": "our DFT code", "known_error": "In our tests on over 100 crystals, our DFT code's and VASP's mean charges of an element differed by 0.01 e in the median, and by about 0.3 e at most, in perchlorates, where our DFT code's match a calculation with all the electrons."}, "notes": ["A Bader charge is not an oxidation state: in a salt it's usually smaller, and in an alloy it also counts how the atoms share the space.", "Our own script averages the atoms' charges, and gives any maximum of the density on a bond between two like atoms of a non-metal or metalloid to those atoms.", "Electrons between the atoms, as in an electride, count as an atom's unless the density has a maximum there."], "caution": "The crystal's structure or ground state is in some doubt; see the notes after the results.", "structure": {"cell": {"a": 4.085, "c": 4.124}, "sites": [["Mg", "1a", 0, 0, 0], ["Rh", "2e", 0, 0.5, 0.5], ["Pd", "1c", 0.5, 0.5, 0], ["B", "1d", 0.5, 0.5, 0.5]], "relaxed_in": "r²SCAN", "starting_structure": "a calculated one from the Alexandria database"}, "values": {"mean_charges_e": {"Mg": 1.62, "Rh": -0.57, "Pd": -0.52, "B": 0.04}, "mean_basin_volumes_Å3": {"Mg": 5.8, "Rh": 19.2, "Pd": 18.7, "B": 6.1}}, "ground_state": {"method": "r²SCAN", "program": "our DFT code", "energy_above_hull_meV_per_atom": 90, "magnetic_order": "ferromagnetic", "kind_of_order_is_decided_in_this_method": false}, "notes_on_the_results": {"notes": ["The remaining notes are on the crystal's structure and ground state.", "The magnetic order is undecided, since the lowest states are too close to rank with confidence. DFT often gives a metal weak moments that the real one lacks, so this one's may not be real."]}, "run_times": {"this_property": ["Our DFT code, r²SCAN single point with Bader charges (5 atoms, 1,296 k-points, spin-polarised): 63 s on 4 vCPUs (Intel Xeon)."]}}